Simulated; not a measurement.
{"formula": "Mg2Au4Al3", "space_group": "Cmce", "property": "relaxed structure and formation energy", "method": {"name": "r²SCAN", "program": "our DFT code", "known_error": "On alloys and other crystals with few anions or none in our tests, it missed measured formation enthalpies by 0.05 eV per atom and volumes by 1.5% on average. Its competing phases and elements may have used any of our builds. Put on one zero, their energies agreed within 0.13 meV per atom in nine of ten, but about one magnetic run in fifty ended in another state."}, "notes": ["A learned potential took the relaxation's first steps, and DFT finished it. No distortion of lower symmetry was looked for, except any that an order of spins or orbitals brings, so the crystal may be unstable against one.", "The values with spin–orbit coupling rest on a further run, with no atom moved. All the others leave it out. In our tests on six compounds, our DFT code and VASP differed by 0.01 eV per atom on average in the coupling's effect on the formation energy.", "The hull is built from a list of measured and predicted phases of these elements, in the same method. Most of those were relaxed by a learned potential and then loosely by DFT, which in a few left the potential's cell as it was.", "In our tests the cohesive energies of 22 transition metals missed by 0.4 eV per atom on average, and a compound carries its elements' errors in proportion.", "The states at the Fermi level are averaged over about 0.1 eV.", "A label such as Au1 counts that element's sites, in the structure's order.", "The formation energy is relative to hcp Mg, fcc Au and fcc Al.", "Our list of phases has no other structure of this formula, so none was compared."], "structure": {"cell": {"a": 5.669, "b": 15.967, "c": 7.103}, "sites": [["Mg", "8f", 0, 0.0886, 0.3924], ["Au", "8e", 0.25, 0.4302, 0.25], ["Au", "8f", 0, 0.1694, 0.0359], ["Al", "4a", 0, 0, 0], ["Al", "8e", 0.25, 0.2616, 0.25]], "relaxed_in": "r²SCAN", "before_relaxation": {"source": "a calculated one from the Alexandria database", "space_group": "Cmce", "cell": {"a": 5.692, "b": 16.029, "c": 7.229}, "sites": [["Mg", "8f", 0, 0.0913, 0.3947], ["Au", "8e", 0.25, 0.4313, 0.25], ["Au", "8f", 0, 0.1697, 0.0374], ["Al", "4a", 0, 0, 0], ["Al", "8e", 0.25, 0.2629, 0.25]]}}, "values": {"formation_energy_eV_per_atom": -0.469, "energy_above_hull_meV_per_atom": 64, "cohesive_energy_eV_per_atom": 3.57, "band_gap_eV": 0.0, "states_at_fermi_level_per_eV_per_atom": 0.29, "unenhanced_sommerfeld_coefficient_mJ_per_K2_per_mol_of_atoms": 0.68, "density_g_per_cm3": 9.48, "volume_Å3_per_atom": 17.86, "magnetic_order": "none", "formation_energy_with_spin_orbit_eV_per_atom": -0.499, "band_gap_with_spin_orbit_eV": 0.0, "states_at_fermi_level_with_spin_orbit_per_eV_per_atom": 0.29, "dimensions_of_bonding": 3, "is_polar": false, "nearest_neighbours_Å": {"Au–Al": 2.53, "Mg–Au": 2.84}, "neighbours": {"Mg": "7 Au at 2.84 to 3.16 Å, 5 Al (1 at 3.13, 2 at 3.26 and 2 at 3.27 Å) and 3 Mg (1 at 3.22 and 2 at 3.48 Å)", "Au1": "3 Al (2 at 2.53 and 1 at 2.69 Å), 4 Au (2 at 2.83 and 2 at 2.94 Å) and 4 Mg (2 at 2.92 and 2 at 3.07 Å)", "Au2": "5 Al (2 at 2.55, 2 at 2.71 and 1 at 2.72 Å), 3 Mg (1 at 2.84 and 2 at 3.16 Å) and 2 Au at 2.94 Å", "Al1": "6 Au (4 at 2.53 and 2 at 2.72 Å) and 6 Mg (2 at 3.13 and 4 at 3.26 Å) [distorted icosahedron]", "Al2": "5 Au (2 at 2.55, 1 at 2.69 and 2 at 2.71 Å), 2 Al at 2.83 Å and 2 Mg at 3.27 Å"}, "lowest_mixture_of_other_formulas": [{"formula": "MgAu2Al", "space_group": "P6_3/mmc", "share_of_atoms": 0.444, "formation_energy_eV_per_atom": -0.532, "structure_is_by_analogy": true}, {"formula": "AuAl2", "space_group": "Fm-3m", "share_of_atoms": 0.333, "formation_energy_eV_per_atom": -0.483, "structure_is_from": "the Materials Project"}, {"formula": "MgAu", "space_group": "Pm-3m", "share_of_atoms": 0.222, "formation_energy_eV_per_atom": -0.61, "structure_is_from": "the Materials Project"}], "energy_above_that_mixture_meV_per_atom": 64}, "notes_on_the_results": {"notes": ["No lower state came from starting with parallel spins.", "Its electrons could fill whole bands, but these overlap the next by at least 1.63 eV."]}, "run_times": {"relaxation_and_ground_state": ["The learned potential PET-MAD, first guess at the structure, which DFT may not use (18 atoms): 13 s on 4 vCPUs (AMD EPYC).", "Our DFT code, r²SCAN single point, 2 runs (18 atoms): 15 s (120 k-points, light settings) and 32 s (36 k-points, spin-polarised) on 4 vCPUs (Intel Xeon).", "Our DFT code, r²SCAN single point, 3 runs (18 atoms): from 12 s to 16 s (both of those: 120 k-points, spin-polarised, light settings) on 16 vCPUs, summing to 41 s.", "Our DFT code, r²SCAN relaxation, 2 runs (18 atoms): 20 s (320 k-points, 4 steps) and 22 s (144 k-points, 5 steps) on 16 vCPUs.", "Our DFT code, r²SCAN single point with band energies (18 atoms, 144 k-points, bands at 134 k-points): 28 s on 16 vCPUs (Intel Xeon).", "Our DFT code, r²SCAN single point with density of states (18 atoms, 72 k-points, 576-point k-mesh for the density of states): 12 s on 16 vCPUs (AMD EPYC).", "Our DFT code, r²SCAN+SOC single point with density of states (18 atoms, 72 k-points, 576-point k-mesh for the density of states): 72 s on 16 vCPUs (Intel Xeon).", "Together these used 56 vCPU-minutes."]}}